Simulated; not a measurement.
{"formula": "BaSrYCu4O8", "space_group": "Amm2", "property": "electric field gradients and quadrupole couplings", "method": {"name": "r²SCAN", "program": "dft", "known_error": "In our tests on 74 crystals, none a known magnet or with a U, 83 quadrupole couplings lay typically 10% from the measured ones, but small ones can be far off, and in four salts with nearly degenerate d orbitals Fe's Mössbauer splittings were mostly 1.6 to 3 times too large."}, "notes": ["The gradients are for atoms at rest. Vzz is the tensor's principal value of largest size. A coupling is the size of eQVzz/h, for the isotope's tabulated quadrupole moment Q (Stone, IAEA, INDC(NDS)-0833, 2021). A site's number counts its element's sites in the structure's order.", "The gradients are those of the magnetic state, whose order, uneven filling of the orbitals or slight distortion can give a site a gradient or an asymmetry that the structure's symmetry forbids. Where it makes a site's atoms differ, the largest is given. An NQR line leaves out the hyperfine field of that order, which would split it.", "The remaining notes are on the crystal's structure and ground state.", "Without a U, r²SCAN can turn an insulating oxide or halide with moments into a metal.", "r²SCAN can give a metal moments that are too large, or that the real one lacks, and can choose the wrong order."], "caution": "Some of these results are doubtful; see the notes after them.", "values": {"sites": {"Ba": {"Vzz_1e21_V_per_m2": 10.9, "asymmetry": 0.5, "isotope": "137Ba", "quadrupole_coupling_size_MHz": 62.3, "highest_NQR_line_MHz": 32.4}, "Sr": {"Vzz_1e21_V_per_m2": 4.64, "asymmetry": 0.62, "isotope": "87Sr", "quadrupole_coupling_size_MHz": 34.2, "highest_NQR_line_MHz": 5.52}, "Y": {"Vzz_1e21_V_per_m2": -2.45, "asymmetry": 0.46}, "Cu1": {"Vzz_1e21_V_per_m2": 5.79, "asymmetry": 0.75, "Vzz_axis": "along b (towards a neighbouring O)", "isotope": "63Cu", "quadrupole_coupling_size_MHz": 30.8, "highest_NQR_line_MHz": 16.8}, "Cu2": {"Vzz_1e21_V_per_m2": -6.02, "asymmetry": 0.03, "Vzz_axis": "along c", "isotope": "63Cu", "quadrupole_coupling_size_MHz": 32.0, "highest_NQR_line_MHz": 16.0}, "Cu3": {"Vzz_1e21_V_per_m2": -7.39, "asymmetry": 0.02, "Vzz_axis": "along c (towards a neighbouring O)", "isotope": "63Cu", "quadrupole_coupling_size_MHz": 39.3, "highest_NQR_line_MHz": 19.7}, "Cu4": {"Vzz_1e21_V_per_m2": 5.99, "asymmetry": 0.68, "Vzz_axis": "along b (towards a neighbouring O)", "isotope": "63Cu", "quadrupole_coupling_size_MHz": 31.9, "highest_NQR_line_MHz": 17.1}, "O1": {"Vzz_1e21_V_per_m2": 10.6, "asymmetry": 0.28, "isotope": "17O", "quadrupole_coupling_size_MHz": 6.58, "highest_NQR_line_MHz": 1.95}, "O2": {"Vzz_1e21_V_per_m2": 10.6, "asymmetry": 0.21, "isotope": "17O", "quadrupole_coupling_size_MHz": 6.56, "highest_NQR_line_MHz": 1.95}, "O3": {"Vzz_1e21_V_per_m2": 10.7, "asymmetry": 0.26, "isotope": "17O", "quadrupole_coupling_size_MHz": 6.64, "highest_NQR_line_MHz": 1.97}, "O4": {"Vzz_1e21_V_per_m2": 10.6, "asymmetry": 0.21, "isotope": "17O", "quadrupole_coupling_size_MHz": 6.55, "highest_NQR_line_MHz": 1.95}, "O5": {"Vzz_1e21_V_per_m2": 10.9, "asymmetry": 0.86, "isotope": "17O", "quadrupole_coupling_size_MHz": 6.77, "highest_NQR_line_MHz": 1.83}, "O6": {"Vzz_1e21_V_per_m2": 12.2, "asymmetry": 0.21, "isotope": "17O", "quadrupole_coupling_size_MHz": 7.56, "highest_NQR_line_MHz": 2.25}, "O7": {"Vzz_1e21_V_per_m2": 11.3, "asymmetry": 0.28, "isotope": "17O", "quadrupole_coupling_size_MHz": 7.0, "highest_NQR_line_MHz": 2.07}, "O8": {"Vzz_1e21_V_per_m2": 11.4, "asymmetry": 0.86, "isotope": "17O", "quadrupole_coupling_size_MHz": 7.05, "highest_NQR_line_MHz": 1.91}}}, "structure": {"cell": {"a": 3.801, "b": 3.844, "c": 26.808}, "sites": [["Ba", "2a", 0, 0, 0], ["Sr", "2a", 0, 0, 0.2695], ["Y", "2a", 0, 0, 0.1374], ["Cu", "2b", 0.5, 0, 0.4209], ["Cu", "2b", 0.5, 0, 0.5757], ["Cu", "2b", 0.5, 0, 0.6995], ["Cu", "2b", 0.5, 0, 0.8465], ["O", "2a", 0, 0, 0.5846], ["O", "2a", 0, 0, 0.6915], ["O", "2b", 0.5, 0, 0.0845], ["O", "2b", 0.5, 0, 0.1919], ["O", "2b", 0.5, 0, 0.3506], ["O", "2b", 0.5, 0, 0.489], ["O", "2b", 0.5, 0, 0.7791], ["O", "2b", 0.5, 0, 0.9161]], "relaxed_in": "r²SCAN", "starting_structure": "a calculated one from the Materials Project"}, "ground_state": {"method": "r²SCAN", "program": "dft", "energy_above_hull_meV_per_atom": 12, "magnetic_order": "antiferromagnetic"}, "notes_on_the_results": {"notes": ["By Löwdin's projections, Cu2's d orbitals hold 9.31 electrons, and dxy + dx²−y² − (dxz + dyz)/2 − dz² is −0.46, with z along the axis of Vzz; Cu3's d orbitals hold 9.29 electrons, and dxy + dx²−y² − (dxz + dyz)/2 − dz² is −0.44, with z along the axis of Vzz; Cu4's d orbitals hold 9.28 electrons, and dxy + dx²−y² − (dxz + dyz)/2 − dz² is +0.22, with z along the axis of Vzz. These counts move charge from anions to cations, so they compare only between sites with like neighbours, and to about 0.03 electron. A positive imbalance makes Vzz more positive, but uneven p orbitals, which aren't counted, often outweigh it.", "At Ba, Sr, Y, O1, O2, O3, O4, O5, O6, O7 and O8, a coarser mesh of k-points may change the gradient by up to a quarter, or by 0.04 × 10²¹ V/m² where it is small.", "Where the asymmetry is near 1, Vzz's sign and axis say little."]}, "run_times": {"this_property": ["r²SCAN single point with electric field gradients, 2 runs (30 atoms, spin-polarised): 1.9 min (147 k-points) and 4.5 min (288 k-points) on 16 vCPUs (AMD EPYC).", "r²SCAN single point (30 atoms, 242 k-points, spin-polarised): 2.9 min on 16 vCPUs (AMD EPYC).", "Together these used 2.5 vCPU-hours."]}}